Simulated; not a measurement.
{"formula": "Sr2MnHfO6", "space_group": "Fm-3m", "property": "relaxed structure and formation energy", "method": {"name": "r²SCAN+U (U = 1.7 eV on Mn)", "program": "dft", "known_error": "On oxides and halides with a U in our tests, it missed measured formation enthalpies by 0.03 eV per atom and volumes by 1% on average. Its competing phases and elements may have used any of our builds. Put on one zero, their energies agreed within 0.13 meV per atom in nine of ten, but about one magnetic run in fifty ended in another state."}, "notes": ["A learned potential took the relaxation's first steps, and DFT finished it. No distortion of lower symmetry was looked for, except any that an order of spins or orbitals brings, so the crystal may be unstable against one.", "The values with spin–orbit coupling rest on a further run, with no atom moved and the spins started along c. All the others leave it out.", "The hull is built from a list of measured and predicted phases of these elements, in the same method. Most of those were relaxed by a learned potential and then loosely by DFT, which in a few left the potential's cell as it was.", "The energies of the metals with a U, and of O₂, F₂ and Cl₂, each have a shift that is fitted to measured formation enthalpies.", "The formation energy is relative to fcc Sr (ferromagnetic in r²SCAN, unlike the real metal; the moments lower that metal by about 8 meV per Sr atom), Mn's fitted energy, hcp Hf and O₂'s fitted energy.", "Its gap is called direct or indirect in the zone of the magnetic cell, which is twice as large as the crystal's primitive cell and folds its bands.", "In our tests on oxides, the gap in r²SCAN with a U missed measured ones by 0.5 eV on average, and was about as often too wide as too narrow.", "r²SCAN+U can choose the wrong magnetic order, or give one to a crystal that really has none."], "caution": "Some of these results are doubtful; see the notes after them.", "structure": {"cell": {"a": 7.893}, "sites": [["Sr", "8c", 0.25, 0.25, 0.25], ["Mn", "4a", 0, 0, 0], ["Hf", "4b", 0.5, 0.5, 0.5], ["O", "24e", 0.2402, 0, 0]], "relaxed_in": "r²SCAN+U (U = 1.7 eV on Mn)", "before_relaxation": {"source": "a guess, made by putting other elements into a known structure and scaling its cell", "space_group": "Fm-3m", "cell": {"a": 7.953}, "sites": [["Sr", "8c", 0.25, 0.25, 0.25], ["Mn", "4a", 0, 0, 0], ["Hf", "4b", 0.5, 0.5, 0.5], ["O", "24e", 0.2398, 0, 0]]}}, "values": {"formation_energy_eV_per_atom": -3.146, "energy_above_hull_meV_per_atom": 0, "band_gap_eV": 2.32, "gap_is_direct": true, "least_direct_gap_eV": 2.32, "density_g_per_cm3": 6.82, "volume_Å3_per_atom": 12.29, "magnetic_order": "antiferromagnetic", "kind_of_order_is_decided_in_this_method": true, "net_moment_μB_per_formula_unit": 0.0, "formation_energy_with_spin_orbit_eV_per_atom": -3.145, "band_gap_with_spin_orbit_eV": 2.32, "dimensions_of_bonding": 3, "is_polar": false, "nearest_neighbours_Å": {"Mn–O": 1.9, "Hf–O": 2.05, "Sr–O": 2.79}, "neighbours": {"Sr": "12 O at 2.79 Å [SrO₁₂ cuboctahedron]", "Mn": "6 O at 1.90 Å [MnO₆ octahedron]", "Hf": "6 O at 2.05 Å [HfO₆ octahedron]", "O": "1 Mn at 1.90 Å, 1 Hf at 2.05 Å (Mn–O–Hf 180°) and 4 Sr at 2.79 Å"}, "shortest_distances_of_other_pairs_Å": {"Sr–Mn": 3.42, "Sr–Hf": 3.42, "Sr–Sr": 3.95, "Mn–Hf": 3.95}, "lowest_mixture_of_other_formulas": [{"formula": "SrHfO3", "space_group": "Pnma", "share_of_atoms": 0.5, "formation_energy_eV_per_atom": -3.741, "structure_is_from": "the Materials Project"}, {"formula": "SrMnO3", "space_group": "C222_1", "share_of_atoms": 0.5, "formation_energy_eV_per_atom": -2.551, "structure_is_from": "the Materials Project"}], "energy_above_that_mixture_meV_per_atom": 0}, "notes_on_the_results": {"notes": ["Through its 12 O, Sr shares faces with 6 Sr, 4 Mn and 4 Hf, and corners with 12 Sr. Through its 6 O, Mn shares faces with 8 Sr, and corners with 6 Hf. Through its 6 O, Hf shares faces with 8 Sr, and corners with 6 Mn.", "Another structure of this formula, one built by analogy with a form of Sr₂MnMoO₆, in space group I4/m, lies 2 meV per atom below the crystal, which counts as a tie, and has nearly the same volume.", "In rougher runs, whose k-points may differ, another magnetic order lies only 0.1 meV per Mn above the one that is given, and has a gap in r²SCAN+U that is about 0.4 eV wider.", "Occupations of the d shells' natural orbitals, out of 1 for each spin, with U = 1.7 eV on Mn: Mn, majority 0.99 × 3, 0.46 × 2 and minority 0.32 × 2, 0.14 × 2, 0.13."]}, "run_times": {"relaxation_and_ground_state": ["The learned potential PET-OMat, first guess at the structure, which DFT may not use (10 atoms): 7 s on 4 vCPUs (Intel Xeon).", "r²SCAN+U single point, 7 runs (spin-polarised): from 11 s (10 atoms, 4×4×4 k-mesh, light settings) to 26 s (20 atoms, 32 k-points, light settings) on 4 vCPUs (Intel Xeon), summing to 2.2 min.", "r²SCAN+U single point (20 atoms, 216 k-points, spin-polarised): 17 s on 16 vCPUs (Intel Xeon).", "r²SCAN+U relaxation (10 atoms, 4×4×4 k-mesh, spin-polarised, 5 steps): 17 s on 4 vCPUs (Intel Xeon).", "r²SCAN+U single point (10 atoms, 4×4×4 k-mesh, light settings): 8 s on 4 vCPUs (Intel Xeon).", "r²SCAN+U single point with band energies, 2 runs (20 atoms, 216 k-points, spin-polarised): 11 s (bands at 8 k-points) and 23 s (bands at 48 k-points) on 16 vCPUs (Intel Xeon).", "r²SCAN+U single point with band energies (20 atoms, 36 k-points, bands at 9 k-points, spin-polarised): 31 s on 4 vCPUs (Intel Xeon).", "r²SCAN+U+SOC single point with band energies (20 atoms, 36 k-points, bands at 9 k-points): 36 s on 16 vCPUs (Intel Xeon).", "Together these used 36 vCPU-minutes."]}}